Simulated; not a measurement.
{"formula": "Y2IrSi", "space_group": "Amm2", "property": "orbital make-up of the electronic states", "method": {"name": "r²SCAN, with Löwdin's projections of the states", "program": "our DFT code", "known_error": "In our tests on 61 crystals, our DFT code and VASP agreed within 0.05 eV on a centre and 1 point on a share nine times in ten, but another choice of orbitals often changes a share by 10 to 60% of itself, and typically moves a centre by 0.1 eV, or by 0.3 for an early metal's d and 0.7 for a metal's p."}, "notes": ["Our DFT code projects the states on free atoms' orbitals, made orthogonal by Löwdin's method, and our own script averages over energy, so counts and shares are approximate.", "A shell's centre is the mean energy of the middle 80% of its filled states, over all its element's atoms, and its marks are the means around their 10% and 90% points. Its count includes its share of the bonds, so a formally empty shell has one too.", "Energies are from the Fermi level, and states are counted down to −12 eV, or −17 for Y 4d and Si 3p. A shell may have gaps between its marks, so its centre is a mean and needn't be a level. Weight in a distant band can pull a mark far out, and the centre too.", "Densities of states are of both spins, and are converged to about 5%, except beside narrow peaks and in dips. Those at the Fermi level are averaged over about 0.1 eV, so beside a steep edge they take in its tail.", "The rest of the states lies in shells that aren't named, such as most elements' outer s, or in no orbital, as between the atoms. Most metals' empty p shells aren't projected on, so their neighbours' counts and shares take in part of that weight.", "The d shell of Y is wide enough to take in part of the neighbours' states, so its weight in the filled states and at the Fermi level can be too high.", "These states are calculated without spin–orbit coupling, which would split Ir 5d."], "values": {"filled_shells": {"Y 4d": {"electrons_per_atom": 2.0, "centre_eV": -2.24, "lower_mark_eV": -5.6, "upper_mark_eV": -0.4}, "Ir 5d": {"electrons_per_atom": 8.1, "centre_eV": -2.84, "lower_mark_eV": -4.1, "upper_mark_eV": -1.3}, "Si 3p": {"electrons_per_atom": 3.1, "centre_eV": -2.85, "lower_mark_eV": -4.8, "upper_mark_eV": -0.5}}, "states_at_the_fermi_level_per_eV_per_atom": 0.57, "mean_states_per_eV_per_atom_in_ranges_from_the_fermi_level": {"−1.5 to 0 eV": 0.69, "−0.3 to 0 eV": 0.56, "0 to 0.3 eV": 0.76, "0 to 1.5 eV": 0.73}, "shares_at_the_fermi_level_percent": {"Y 4d": 49, "Si 3p": 20, "Ir 5d": 16, "the rest": 15}, "states_at_the_fermi_level_per_eV_per_atom_of_its_element": {"Y 4d": 0.56, "Ir 5d": 0.37, "Si 3p": 0.45}}, "structure": {"cell": {"a": 3.938, "b": 4.201, "c": 10.631}, "sites": [["Y", "2a", 0, 0, 0], ["Y", "2b", 0.5, 0, 0.2826], ["Ir", "2a", 0, 0, 0.7176], ["Si", "2b", 0.5, 0, 0.5779]], "relaxed_in": "r²SCAN", "starting_structure": "a calculated one from the Alexandria database"}, "ground_state": {"method": "r²SCAN", "program": "our DFT code", "energy_above_hull_meV_per_atom": 44, "magnetic_order": "none"}, "notes_on_the_results": {"notes": ["Within 1.5 eV of the Fermi level the density of states, per eV and atom and averaged over about 0.1 eV, is highest (0.97) at +0.30 eV. It stays above half of that from −1.73 to +0.62 eV, which reaches beyond those 1.5 eV. Within 1.5 eV of the Fermi level it is lowest (0.48) at +0.65 eV."]}, "run_times": {"this_property": ["Our DFT code, r²SCAN single point with density of states (4 atoms, 9×9×9 k-mesh, 17×17×17 k-mesh for the density of states): 18 s on 16 vCPUs (AMD EPYC)."]}}